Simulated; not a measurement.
{"formula": "K2AuO2", "space_group": "I4/mmm", "property": "magnetic ordering temperature, exchange couplings and magnons", "method": {"name": "r²SCAN linear response, with a classical Monte Carlo", "program": "The DFT code and UppASD 6.0.2", "known_error": "Our tests had too few crystals with such spins to give its error."}, "notes": ["These values belong to the calculated collinear order, which may well not be the real one, and another order would have others.", "The spins are turned slightly, with all the electrons free to relax, and the energy is mapped on E = −Σ J e·e over pairs of unit vectors, so a positive J favours parallel spins.", "The response is on a k-mesh of 135 points, with 112 empty bands and a smearing of 0.05 eV.", "The Curie–Weiss temperature is much rougher than an ordering temperature, and can have the wrong sign where couplings compete.", "The values leave out spin–orbit coupling.", "The remaining notes are on the crystal's structure and ground state.", "Where the moments lie on non-metals, the gap in r²SCAN can be far narrower than a hybrid functional's.", "r²SCAN can choose the wrong magnetic order, or give one to a crystal that really has none."], "caution": "Some of these results are doubtful; see the notes after them.", "values": {"neel_temperature_K": null}, "structure": {"cell": {"a": 3.931, "c": 13.433}, "sites": [["K", "4e", 0, 0, 0.3426], ["Au", "2a", 0, 0, 0], ["O", "4e", 0, 0, 0.1428]], "relaxed_in": "r²SCAN", "starting_structure": "a calculated one, made by putting other elements into a structure from the Materials Project or the Crystallography Open Database and relaxing it with the learned potential PET-OMat"}, "ground_state": {"method": "r²SCAN", "program": "dft", "energy_above_hull_meV_per_atom": 36, "magnetic_order": "antiferromagnetic"}, "notes_on_the_results": {"notes": ["None of the figures below is given as a value, since its spins lie on molecules or small clusters, whose atoms turn together, and the model takes each atom for a spin of its own.", "In this calculation it is an insulator, with a gap of 0.23 eV. That is judged on a k-mesh, between whose points so narrow a gap may close. Its spins are Au 0.27 and O 0.36 μB, with what they induce around them.", "The chief couplings in meV, each with the first atom's number of such neighbours and how their spins lie: Au–O +83.6 (2 at 1.92 Å, parallel); O–O +50.5 (1 at 3.84 Å, parallel), +0.9 (2 at 3.93 Å, opposed), −0.1 (2 at 3.93 Å, opposed), +0.08 (4 at 4.00 Å, half opposed); Au–Au −0.41 (2 at 3.93 Å, opposed), −0.24 (2 at 3.93 Å, opposed).", "All of one atom's couplings add up to: Au +169, O +137 meV. In such a sum each counts as positive where it favours this order. The model fades them out between 7 and 14 Å, and each sum is of the faded ones, though the chief couplings are given whole. In the model, parallel spins lie 2.1 meV per spin above this order, with the structure held.", "In the model this order is stable against every small turn, so no spiral, canting or other order lies lower.", "In a classical Monte Carlo (UppASD) it is disordered even at a twenty-fifth of the 574 K of mean field, so no ordering temperature or magnons are given. Its couplings of over a twentieth of the strongest join the spins only into small groups. The Curie–Weiss temperature is +528 K for these classical spins.", "With the same couplings, quantum spins that all had one S would have mean-field and Curie–Weiss temperatures (S + 1)/S times as large as these classical ones. But the model's moments differ in size, and if the real spins do too, no such factor holds.", "The remaining notes are on the crystal's structure and ground state.", "A distortion to a lower symmetry strains the crystal by up to 2.4%, which is averaged out in the structure that is given."]}, "run_times": {"this_property": ["r²SCAN single point (10 atoms, 72 k-points, spin-polarised, light settings): 14 s on 4 vCPUs (Intel Xeon).", "r²SCAN single point with exchange couplings (10 atoms, 135 k-points, spin-polarised): 7.4 min on 16 vCPUs (Intel Xeon).", "UppASD, classical Heisenberg Monte Carlo temperature scan with the model's ground state and spin waves (6 spins and 954 couplings per cell, supercells of some thousands of spins): 9 s on 16 vCPUs (Intel Xeon).", "Together these used 2.0 vCPU-hours."]}}